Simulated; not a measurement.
{"formula": "MnIn2SnO6", "space_group": "R-3", "property": "magnetic ground state among collinear orders", "method": {"name": "r²SCAN+U (U = 1.7 eV on Mn)", "program": "dft", "known_error": "On oxides and halides with a U in our tests, it told rightly whether a magnet has a net moment or is an antiferromagnet in 158 of 184, missed measured ordered moments by 0.3 μB on average, and gave an order to 10 of 11 that really have none. Its competing phases and elements may have used any of our builds. Put on one zero, their energies agreed within 0.13 meV per atom in nine of ten, but about one magnetic run in fifty ended in another state."}, "notes": ["The moments are spins alone, and a site's is that within a sphere whose radius is about 0.4 of its atom's shortest bond.", "The values with spin–orbit coupling rest on a further run, with no atom moved and the spins started along c. All the others leave it out.", "In our tests on oxides of divalent Mn or Ni, the gap in r²SCAN with a U was mostly too narrow, by up to 1.8 eV."], "caution": "Some of these results are doubtful; see the notes after them.", "values": {"magnetic_order": "antiferromagnetic", "kind_of_order_is_decided_in_this_method": true, "net_moment_μB_per_formula_unit": 0.0, "site_moments_μB": {"Mn": [4.29, -4.29]}, "with_spin_orbit": {"sizes_of_spin_moments_μB": {"Mn": 4.29}}, "without_it_on_the_same_k_points": {"sizes_of_spin_moments_μB": {"Mn": 4.29}}, "list_of_orders": [{"order": "the ground state's order (spins opposed in none of the Mn–Mn pairs at 5.50 Å and all at 5.91 Å)", "energy_meV_per_magnetic_atom": -6.8}, {"order": "spins opposed in 2/3 of the Mn–Mn pairs at 5.50 Å and 2/3 at 5.91 Å", "energy_meV_per_magnetic_atom": -5.8}, {"order": "spins opposed in 2/3 of the Mn–Mn pairs at 5.50 Å and 1/3 at 5.91 Å", "energy_meV_per_magnetic_atom": -3.4}, {"order": "parallel spins", "energy_meV_per_magnetic_atom": 0}]}, "structure": {"cell": {"a": 5.496, "c": 14.967}, "sites": [["Mn", "3a", 0, 0, 0], ["In", "6c", 0, 0, 0.2014], ["Sn", "3b", 0, 0, 0.5], ["O", "18f", 0.0109, 0.3753, 0.7613]], "relaxed_in": "r²SCAN+U (U = 1.7 eV on Mn)", "starting_structure": "a calculated one from the Open Quantum Materials Database"}, "ground_state": {"method": "r²SCAN+U", "program": "dft", "energy_above_hull_meV_per_atom": 89}, "notes_on_the_results": {"notes": ["By their coarse meshes of k-points, the list's energies can be several meV off.", "Spins are parallel out to 5.50 Å, and opposed in all of the Mn–Mn pairs at 5.91 Å and in all at 8.07 Å. The spins form alternating (001) layers, 5.0 Å apart.", "This is the lowest state found from four collinear starts. The list's distances and energies, per Mn, are from rougher runs with fewer k-points, on the structure relaxed from parallel spins. With the full k-points, and relaxed only where that promised a gain, this state lies 6.8 meV per Mn below parallel spins. Relaxing this order promised next to no gain, so its structure is the one to which the parallel start relaxed."]}}